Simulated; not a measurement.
{"formula": "HfS2", "space_group": "P-3m1", "property": "core-level binding energy in X-ray photoemission", "of": {"line": "S 2p3/2"}, "method": {"name": "HSE06 without the valence electrons' spin–orbit coupling, with a core electron taken out of one atom in a supercell of 36 atoms, and the valence electrons relaxed (ΔSCF)", "program": "dft", "known_error": "In our tests without moments, this calculation in HSE06 missed 25 measured lines of B to Ti by 0.45 eV on average, mostly on the low side."}, "notes": ["The hole leaves the supercell charged. The DFT code adds 0.31 eV for its periodic images, with the electrons' permittivity of 4.8 to 8.8 that it gives in r²SCAN.", "Counted from the valence band's top, an energy tells as much of that top as of the atom's charge, and a spectrum that is counted from the Fermi level would lie higher.", "The energies are the calculation's own, with no measured line to set their scale. In the supercell, the DFT code's search for a lower state of the electrons was off. Satellites, vibrations and surfaces are left out.", "The remaining notes are on the crystal's structure and ground state.", "The gap in r²SCAN+rVV10 is typically 20 to 30% too narrow, by our tests."], "caution": "The crystal's structure or ground state is in some doubt; see the notes after the results.", "structure": {"cell": {"a": 3.63, "c": 5.88}, "sites": [["Hf", "1a", 0, 0, 0], ["S", "2d", "1/3", "2/3", 0.2445]], "relaxed_in": "r²SCAN+rVV10", "starting_structure": "a calculated one from the Materials Project"}, "values": {"binding_energy_from_the_valence_band_top_eV": 160.09, "counted_from": "the valence band's top"}, "ground_state": {"method": "r²SCAN+rVV10", "program": "dft", "energy_above_hull_meV_per_atom": 0, "magnetic_order": "none"}, "notes_on_the_results": {"notes": ["The same calculation in plain r²SCAN gives 162.43 eV. Part of that difference is the core's own, and alike in all of the element's crystals.", "The remaining notes are on the crystal's structure and ground state.", "Only estimates put some other structures of this formula higher, so one may still be lower. They rest on stored DFT results in the DFT code's r²SCAN, shifted by a fit to the scale of the DFT code's r²SCAN+rVV10. Only the shift depends on structures that a learned potential relaxed."]}, "run_times": {"this_property": ["HSE06 single point (3 atoms, 144 k-points): 7 s on 16 vCPUs (AMD EPYC).", "r²SCAN DFPT permittivity and Born charges with their ground state (3 atoms, 320 k-points, 1,152-point k-mesh for the density and further k-points of its own for the field's response): 24 s on 4 vCPUs (AMD EPYC).", "pydefect, image-charge correction: 2 s on 4 vCPUs (AMD EPYC).", "HSE06 ΔSCF core-level binding energy from a ground state and a spin-polarised core-hole run (36 atoms, 12 k-points): 30 min on 32 vCPUs (AMD EPYC).", "r²SCAN+rVV10 single point (3 atoms, 144 k-points): 11 s on 4 vCPUs (AMD EPYC).", "r²SCAN single point (3 atoms, 144 k-points): 6 s on 4 vCPUs (AMD EPYC).", "r²SCAN ΔSCF core-level binding energy from a ground state and a spin-polarised core-hole run (36 atoms, 12 k-points): 45 s on 16 vCPUs (AMD EPYC).", "Together these used 16 vCPU-hours."]}}